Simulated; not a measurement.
{"formula": "CeS", "space_group": "Fm-3m", "property": "the elastic constants, and the bulk, shear and Young's moduli", "method": {"name": "small strains, starting from the crystal as relaxed in revPBE", "program": "our DFT code", "run_in": "revPBE", "as_run": ["Our DFT code strained the relaxed crystal, in revPBE."], "in_general": "The cell is strained slightly along each independent direction, its atoms are relaxed, and the elastic constants are read from the stresses, in the ground state's own method and magnetic order. The moduli are Hill's means for a dense polycrystal at 0 K. They say how a perfect crystal gives at first, and nothing of when it yields or breaks. Our DFT code, VASP or ABINIT gives the forces and stresses, and our own scripts fit the constants to them. Outside our DFT code they also relax the atoms, and they correct VASP's stress for its cutoff.", "caveats": ["The ground state's runs didn't search the filling of the open d or f shell, so a state of lower energy, perhaps with a gap, may have been missed."]}, "notes": ["Our DFT code strained the relaxed crystal, in revPBE."], "caution": "Some of these results are doubtful; see the notes after them.", "values": {"bulk_modulus_in_GPa": 70, "shear_modulus_in_GPa": 50, "Young's_modulus_in_GPa": 121}, "structure": {"cell": {"a": 5.74}, "sites": [["Ce", "4a", 0, 0, 0], ["S", "4b", 0.5, 0.5, 0.5]], "relaxed_in": "revPBE", "starting_structure": "a measured one from the Crystallography Open Database"}, "notes_on_the_results": {"notes": ["Elastic constants in GPa (atoms relaxed under strains of about 2%, averaged over magnetic domains): C₁₁ = 202, C₁₂ = 4.1, C₄₄ = 30.1.", "A polycrystal, by Hill's mean: bulk modulus 70.2 GPa, shear modulus 49.7 GPa, Young's modulus 121 GPa, Poisson's ratio 0.21. The crystal is so anisotropic that the mean is only a rough guide, since Reuss's and Voigt's bounds put the shear modulus between 41.7 and 57.7 GPa."]}, "run_times": {"this_calculation": ["Our DFT code, revPBE relaxation in a fixed cell for the elastic constants, 5 runs (4 atoms, 4,212 k-points, spin-polarised, 1 step): 23 to 88 s each on 16 vCPUs (AMD EPYC), summing to 3.8 min."]}}